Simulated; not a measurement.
{"formula": "CsNiF3", "space_group": "P6_3/mmc", "property": "relaxed structure and formation energy", "method": {"name": "r²SCAN+U (U = 2.4 eV on Ni)", "program": "dft", "known_error": "On oxides and halides with a U in our tests, it missed measured formation enthalpies by 0.03 eV per atom and volumes by 1% on average. Its competing phases and elements may have used any of our builds. Put on one zero, their energies agreed within 0.13 meV per atom in nine of ten, but about one magnetic run in fifty ended in another state."}, "notes": ["A learned potential took the relaxation's first steps, and DFT finished it. No distortion of lower symmetry was looked for, except any that an order of spins or orbitals brings, so the crystal may be unstable against one.", "The hull is built from a list of measured and predicted phases of these elements, in the same method. Most of those were relaxed by a learned potential and then loosely by DFT, which in a few left the potential's cell as it was.", "The energies of the metals with a U, and of O₂, F₂ and Cl₂, each have a shift that is fitted to measured formation enthalpies.", "In our tests on fluorides of Cr and Co, the method favoured the metal's higher valence by about 0.2 eV per metal atom, which bears on the energy above the hull.", "A label such as Cs1 counts that element's sites, in the structure's order.", "The formation energy is relative to bcc Cs, Ni's fitted energy and F₂'s fitted energy.", "The relaxed crystal is itself among the listed phases, one from the Materials Project.", "In our tests on five chlorides and bromides, the gap in r²SCAN with a U was up to 1.5 eV too narrow. We have tested no fluoride, whose gap may be several eV too narrow.", "r²SCAN+U can choose the wrong magnetic order, or give one to a crystal that really has none."], "values": {"formation_energy_eV_per_atom": -2.611, "energy_above_hull_meV_per_atom": 15, "band_gap_eV": 4.75, "gap_is_direct": false, "least_direct_gap_eV": 5.02, "density_g_per_cm3": 5.38, "volume_Å3_per_atom": 15.34, "magnetic_order": "ferrimagnetic", "kind_of_order_is_decided_in_this_method": true, "net_moment_μB_per_formula_unit": 0.67, "dimensions_of_bonding": 3, "is_polar": false, "nearest_neighbours_Å": {"Ni–F": 2.03, "Cs–F": 3.02}, "neighbours": {"Cs1": "12 F (6 at 3.03 and 6 at 3.04 Å) [CsF₁₂ anticuboctahedron]", "Cs2": "12 F (3 at 3.02, 6 at 3.03 and 3 at 3.07 Å) [CsF₁₂ cuboctahedron]", "Ni1": "6 F at 2.08 Å [NiF₆ octahedron]", "Ni2": "6 F (3 at 2.03 and 3 at 2.07 Å) [NiF₆ octahedron, angles 78 to 95°]", "F1": "2 Ni at 2.03 Å (87° apart) and 4 Cs (2 at 3.02 and 2 at 3.03 Å)", "F2": "2 Ni at 2.07 and 2.08 Å (179° apart) and 4 Cs (2 at 3.03, 1 at 3.04 and 1 at 3.07 Å)"}, "shortest_distances_of_other_pairs_Å": {"Ni–Ni": 2.79, "Cs–Ni": 3.59}, "lowest_mixture_of_other_formulas": [{"formula": "Cs4Ni3F10", "space_group": "Cmce", "share_of_atoms": 0.85, "formation_energy_eV_per_atom": -2.671, "structure_is_from": "the Materials Project"}, {"formula": "NiF2", "space_group": "P4_2/mnm", "share_of_atoms": 0.15, "formation_energy_eV_per_atom": -2.309, "structure_is_from": "the Materials Project"}], "energy_above_that_mixture_meV_per_atom": 6}, "measured": ["The measured magnetic order is ferrimagnetic, at low temperature (Longo and Kafalas, Journal of Applied Physics, 1969).", "The measured Curie temperature is 111 K (Longo and Kafalas, Journal of Applied Physics, 1969).", "A real order can be non-collinear, or repeat over a longer distance than any of the few arrangements that are calculated.", "Measured on CsNiF3 (phase not stated): saturation moment per atom 0.12 μB (4.2 K, not the form ordering near 2.7 K)."], "structure": {"cell": {"a": 6.046, "c": 14.532}, "sites": [["Cs", "2b", 0, 0, 0.25], ["Cs", "4f", "1/3", "2/3", 0.0951], ["Ni", "2a", 0, 0, 0], ["Ni", "4f", "1/3", "2/3", 0.6539], ["F", "6h", 0.5257, 0.0514, 0.25], ["F", "12k", 0.166, 0.332, 0.5785]], "relaxed_in": "r²SCAN+U (U = 2.4 eV on Ni)", "before_relaxation": {"source": "a calculated one from the Materials Project", "space_group": "P6_3/mmc", "cell": {"a": 6.109, "c": 14.716}, "sites": [["Cs", "2b", 0, 0, 0.25], ["Cs", "4f", "1/3", "2/3", 0.094], ["Ni", "2a", 0, 0, 0], ["Ni", "4f", "1/3", "2/3", 0.6536], ["F", "6h", 0.5245, 0.049, 0.25], ["F", "12k", 0.1656, 0.3312, 0.5791]]}}, "notes_on_the_results": {"notes": ["Through its 6 F, Ni1 shares corners with 6 Ni (Ni–F–Ni 179°). Through its 6 F, Ni2 shares a face with 1 Ni, and corners with 3 Ni (Ni–F–Ni 179°). That count leaves out Cs.", "The crystal lies 15 meV per atom above another structure of this formula, one from the Materials Project in space group R-3m. That structure has a formation energy of −2.626 eV per atom and 16.2 Å³ per atom, and is listed with 15 atoms in its primitive cell. On its own mesh of k-points, that structure's gap is 5.0 eV in r²SCAN+U (a full calculation may find another magnetic order, and a gap that differs by about 1 eV). The Materials Project or the COD lists a sample in that space group.", "Occupations of the d shells' natural orbitals, out of 1 for each spin, with U = 2.4 eV on Ni: Ni1, majority 1.00 × 5 and minority 1.00 × 3, 0.10 × 2; Ni2, majority 1.00 × 5 and minority 1.00 × 3, 0.10 × 2.", "The band gap runs from the top of the valence bands at Γ in the minority spin to the bottom of the conduction bands at M in the other. The least direct gap within one spin lies at M."]}, "run_times": {"relaxation_and_ground_state": ["The learned potential PET-OMat, first guess at the structure, which DFT may not use (30 atoms): 11 s on 4 vCPUs (AMD EPYC).", "r²SCAN+U single point, 16 runs (30 atoms, 32 k-points): from 15 s (light settings) to 39 s (spin-polarised) on 4 vCPUs, summing to 7.7 min.", "r²SCAN+U single point, 7 runs (spin-polarised): from 14 s to 22 s (both of those: 60 atoms, 16 k-points, light settings) on 16 vCPUs (AMD EPYC), summing to 2.0 min.", "r²SCAN+U relaxation (30 atoms, 32 k-points, spin-polarised, 5 steps): 18 s on 16 vCPUs (AMD EPYC).", "r²SCAN+U single point with band energies, 3 runs (30 atoms, 108 k-points, spin-polarised): from 16 s (bands at 10 k-points) to 27 s (bands at 41 k-points) on 16 vCPUs (AMD EPYC), summing to 67 s.", "Together these used 86 vCPU-minutes."]}}